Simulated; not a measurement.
{"formula": "Ir2In3", "space_group": "Immm", "property": "plasma frequency and Fermi velocity", "method": {"name": "r²SCAN", "program": "The DFT code and BoltzTraP2 26.3.1", "known_error": "In our tests on 28 metals, its plasma frequencies missed the measured ones by 13% in the median and were mostly too high, most of all in the magnets Fe and FeSn, at 1.7 and 2.6 times the measured."}, "notes": ["BoltzTraP2 interpolated the bands from 2547 irreducible k-points. The sums over the Fermi surface are at 300 K, without spin–orbit coupling. The plasma frequency is Drude's, unscreened. All electrons are taken to have one mean free path λ, which isn't calculated. Correlations that make electrons heavier are left out."], "caution": "The crystal's structure or ground state is in some doubt; see the notes after the results.", "values": {"plasma_frequency_eV": 4.96, "rms_fermi_velocity_1e5_m_per_s": 6.9, "resistivity_times_mean_free_path_1e-16_ohm_m2": 14.6, "lowest_plasma_frequency_eV": 4.33, "highest_plasma_frequency_eV": 5.45, "resistivity_times_mean_free_path_along_best_axis_1e-16_ohm_m2": 12.3, "resistivity_times_mean_free_path_along_worst_axis_1e-16_ohm_m2": 18.8}, "structure": {"cell": {"a": 4.242, "b": 5.773, "c": 7.791}, "sites": [["Ir", "4g", 0, 0.2756, 0], ["In", "2b", 0, 0.5, 0.5], ["In", "4i", 0, 0, 0.3006]], "relaxed_in": "r²SCAN", "starting_structure": "a calculated one from the Alexandria database"}, "ground_state": {"method": "r²SCAN", "program": "dft", "energy_above_hull_meV_per_atom": 43, "magnetic_order": "none"}, "notes_on_the_results": {"notes": ["The plasma frequency is 5.45 eV along a, 5.02 along c and 4.33 along b, with a root mean square of 4.96. On their own k-mesh, these sums have 0.38 states per eV and atom at the Fermi level.", "The resistivity times λ is 12.3 × 10⁻¹⁶ Ω m² along a, 14.3 along c and 18.8 along b, with a harmonic mean of 14.6.", "The remaining notes are on the crystal's structure and ground state.", "Another structure of this formula, one from Alexandria in space group P-3m1, lies 18 meV per atom below the crystal."]}, "run_times": {"this_property": ["r²SCAN single point with band energies, 5 runs (5 atoms, 576 k-points): from 15 s (bands at 136 k-points) to 34 s (bands at 320 k-points) on 4 vCPUs (Intel Xeon), summing to 2.0 min.", "r²SCAN single point with band energies, 2 runs (5 atoms, 576 k-points): 13 s (bands at 911 k-points) and 47 s (bands at 2,547 k-points) on 16 vCPUs (Intel Xeon).", "BoltzTraP2, band interpolation and Boltzmann transport, 4 runs (5 atoms, 3 bands): from 7 s (136 irreducible k-points) to 40 s (2,547 irreducible k-points) on 4 vCPUs (AMD EPYC), summing to 66 s.", "Together these used 28 vCPU-minutes."]}}